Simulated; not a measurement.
{"formula": "TlYHgS3", "space_group": "Cmcm", "property": "effective masses", "method": {"name": "r²SCAN+rVV10 without spin–orbit coupling or phonons, as the bare bands' conductivity masses, averaged over each edge's carriers at 300 K", "program": "The DFT code and BoltzTraP2 26.3.1", "known_error": "In our tests against HSE06 with spin–orbit coupling, r²SCAN's mean masses were 8% off for the electrons of 12 semiconductors and 13% off for the holes of nine, which were mostly too light."}, "notes": ["The layers lie in the ac plane.", "A carrier's mass is the harmonic mean over directions.", "The distance to the next band is the least at one k-point, among the states within 0.1 eV of the edge.", "Spin–orbit coupling on its heavy atoms can change the masses markedly.", "Coordinates of k are in the reciprocal axes of the conventional cell.", "The remaining notes are on the crystal's structure and ground state.", "The gap in r²SCAN+rVV10 is typically 20 to 30% too narrow, by our tests."], "values": {"electron_mass_mₑ": 0.52, "electron_masses_by_direction_mₑ": {"along c": 0.22, "along a": 1.4, "along b": 2.4}, "electron_mass_within_layers_mₑ": 0.38, "electron_density_of_states_mass_mₑ": 2.4, "effective_density_of_conduction_states_at_300_K_per_cm3": 9.6e+19, "conduction_bottom_at": "near k = (0.42, 0.08, 0.39)", "distance_to_the_next_conduction_band_eV": 0.0, "hole_mass_mₑ": 1.3, "hole_masses_by_direction_mₑ": {"along a": 1.2, "along b": 1.2, "along c": 1.6}, "hole_mass_within_layers_mₑ": 1.4, "hole_density_of_states_mass_mₑ": 1.5, "effective_density_of_valence_states_at_300_K_per_cm3": 4.4e+19, "valence_top_at": "Γ", "distance_to_the_next_valence_band_eV": 0.31}, "structure": {"cell": {"a": 4.068, "b": 14.41, "c": 10.647}, "sites": [["Tl", "4c", 0, 0.3033, 0.25], ["Y", "4a", 0, 0, 0], ["Hg", "4c", 0, 0.6072, 0.25], ["S", "4c", 0, 0.9542, 0.25], ["S", "8f", 0, 0.3714, 0.529]], "relaxed_in": "r²SCAN+rVV10", "starting_structure": "a calculated one from the Open Quantum Materials Database"}, "ground_state": {"method": "r²SCAN+rVV10", "program": "dft", "energy_above_hull_meV_per_atom": 57, "magnetic_order": "none"}, "run_times": {"this_property": ["r²SCAN+rVV10 single point with band energies, 6 runs (12 atoms, 48 k-points): from 8 s (bands at 42 k-points) to 22 s (bands at 257 k-points) on 16 vCPUs (Intel Xeon), summing to 92 s.", "r²SCAN+rVV10 single point with band energies (12 atoms, 48 k-points, bands at 1 k-point): 13 s on 4 vCPUs (Intel Xeon).", "BoltzTraP2, band interpolation and Boltzmann transport (12 atoms, 5 bands, 750 irreducible k-points): 22 s on 4 vCPUs (AMD EPYC).", "Together these used 27 vCPU-minutes."]}}